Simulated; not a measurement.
{"material": "amorphous Zr₀.₇Y₀.₃O₁.₈₅ on GaN", "family": "amorphous insulators on GaN and silicon carbide", "design": {"channel": "GaN", "host": "Zr", "guest": "Y", "share": 0.3, "nitrogen": 0}, "what": "one cell of amorphous Zr₀.₇Y₀.₃O₁.₈₅", "formula": "Y10Zr24O63", "method": "Quenched from the melt with the learned potential PET-MAD, which also gave the vibrations, and relaxed with its cell in r²SCAN (our DFT code). The gap with vibrations is from one snapshot, so its difference from the gap at rest is noisy. A gap is at Γ. It passes over one filled level for every 20 anions, and up to as many empty ones that are spread over fewer than ten atoms. The optical permittivity is from r²SCAN in VASP.", "check_against_measurements": {"summary": "Barriers for holes were compared with 18 photoemission values from three groups, mostly of simple oxides on GaN. A change of insulator within one group's values was 0.63 eV off, against 1.03 eV for predicting no change, but among the metal oxides alone it was hardly better than predicting no change. Barriers for electrons failed the same check (1.6 eV off, no better than no change), and oxynitrides, the interface's own dipole and the other properties are unchecked.", "properties": {"barrier for holes": {"bar": "missed, with an error in a change of 0.63 eV, where 0.5 was allowed and predicting no change gives 1.03", "least_change_taken_as_resolved": "0.65 eV"}}, "failed": {"barrier for electrons": "an error in a change of 1.63 eV, against a bar of 0.50 and 1.60 for predicting no change"}}, "known_limit": "Against 12 measured cases on GaN and SiC, ten of this method's conduction edges were within about 0.8 eV, as often high as low. MgO's was about 3 eV too low, and that of an oxide of Al and Ti 1.5 eV too high. So a change in the barrier for electrons between insulators was no better than predicting none.", "caveats": ["By our own rule, a cell is partly crystallised if its cations' strongest Bragg peak is over half a perfect crystal's. Glassy ones have 0.15 to 0.4 of it, and some lie between.", "The hybrid's gaps of these glasses can miss those of real films by about 2 eV either way. Silica's is 9.9 eV against a measured 8.9 (Afanas'ev and Stesmans, 2000), and MgO's barriers on GaN are 2.3 eV for holes and 0.1 for electrons, against a measured 1.2 and 2.8 (Supardan and colleagues, 2019)."], "quench_ps": 13.8, "partly_crystallised": false, "density_g_cm3": 5.105, "optical_permittivity_zz": 4.17, "gap_ev": {"r2scan": 4.507, "hse06": 5.586, "dielectric_dependent_pbe0": 6.255, "dielectric_dependent_pbe0_with_vibrations": 6.029}, "cations": {"Y": {"anions_around": 6.4, "median_bond_angstrom": 2.292}, "Zr": {"anions_around": 6.542, "median_bond_angstrom": 2.126}}, "largest_force_left_ev_angstrom": 0.04, "structure_from_learned_potential": {"lattice_angstrom": [[11.031, 0.0, 0.0], [0.0, 11.031, 0.0], [0.0, 0.0, 11.031]], "sites_fractional": [["O", 0.861, 0.7261, 0.106], ["Zr", 0.1388, 0.0485, 0.6167], ["O", 0.2474, 0.3652, 0.6179], ["O", 0.6225, 0.8081, 0.0251], ["Zr", 0.5312, 0.6591, 0.0948], ["Zr", 0.1978, 0.7458, 0.5081], ["O", 0.0751, 0.1299, 0.1611], ["Zr", 0.3517, 0.6122, 0.8089], ["O", 0.9201, 0.9066, 0.2669], ["O", 0.9311, 0.1254, 0.3486], ["Y", 0.8762, 0.2373, 0.5262], ["O", 0.7121, 0.894, 0.3559], ["O", 0.5734, 0.3591, 0.9375], ["O", 0.7252, 0.6086, 0.5688], ["O", 0.3731, 0.7421, 0.1606], ["Y", 0.2025, 0.8044, 0.9819], ["Zr", 0.3434, 0.1853, 0.4284], ["Zr", 0.8696, 0.9524, 0.4519], ["O", 0.9722, 0.1677, 0.9627], ["Zr", 0.5452, 0.3813, 0.3114], ["O", 0.5795, 0.0996, 0.9306], ["O", 0.8229, 0.9873, 0.0529], ["O", 0.1686, 0.6341, 0.8585], ["Y", 0.4832, 0.9334, 0.9373], ["O", 0.46, 0.0179, 0.4368], ["O", 0.7216, 0.4233, 0.2909], ["O", 0.0443, 0.3817, 0.8432], ["O", 0.2925, 0.4282, 0.8518], ["O", 0.333, 0.2232, 0.9435], ["Zr", 0.7976, 0.6383, 0.915], ["O", 0.5378, 0.9457, 0.2075], ["O", 0.2507, 0.4285, 0.1174], ["Y", 0.5789, 0.6756, 0.4318], ["O", 0.8977, 0.6257, 0.3216], ["O", 0.8155, 0.4827, 0.8153], ["O", 0.501, 0.2812, 0.1512], ["O", 0.3473, 0.3693, 0.3848], ["O", 0.4904, 0.0009, 0.7405], ["O", 0.0644, 0.9175, 0.466], ["Zr", 0.7179, 0.7951, 0.6891], ["Zr", 0.6336, 0.1426, 0.7455], ["Y", 0.1009, 0.4907, 0.6863], ["Y", 0.1693, 0.1063, 0.9814], ["O", 0.0797, 0.9376, 0.9176], ["O", 0.2611, 0.613, 0.6311], ["O", 0.1508, 0.1524, 0.4616], ["Zr", 0.3192, 0.2579, 0.7581], ["O", 0.9559, 0.0789, 0.624], ["Zr", 0.885, 0.3343, 0.9144], ["Zr", 0.4029, 0.3809, 0.0172], ["O", 0.9478, 0.4347, 0.5511], ["O", 0.3123, 0.8528, 0.4084], ["O", 0.6553, 0.6619, 0.8017], ["O", 0.9199, 0.499, 0.0354], ["O", 0.6579, 0.686, 0.2422], ["O", 0.3662, 0.6302, 0.4279], ["O", 0.1261, 0.6605, 0.1096], ["Zr", 0.3588, 0.9168, 0.2383], ["Y", 0.8941, 0.9952, 0.8645], ["O", 0.683, 0.5589, 0.0423], ["O", 0.4307, 0.5667, 0.9727], ["O", 0.0391, 0.6629, 0.5936], ["Y", 0.1215, 0.4964, 0.9893], ["O", 0.7268, 0.2787, 0.6424], ["O", 0.7408, 0.0833, 0.4888], ["O", 0.1284, 0.6661, 0.3568], ["O", 0.3183, 0.9645, 0.0446], ["Y", 0.2806, 0.579, 0.2469], ["Zr", 0.373, 0.4837, 0.5383], ["O", 0.8421, 0.8032, 0.5512], ["O", 0.7284, 0.9738, 0.7376], ["O", 0.4945, 0.2629, 0.7125], ["O", 0.288, 0.0885, 0.2824], ["O", 0.532, 0.2234, 0.3997], ["Zr", 0.897, 0.6055, 0.5043], ["O", 0.1737, 0.1371, 0.7745], ["Zr", 0.618, 0.0614, 0.3522], ["O", 0.7655, 0.2026, 0.8636], ["Zr", 0.4154, 0.9354, 0.5932], ["O", 0.3269, 0.1159, 0.5995], ["O", 0.5504, 0.479, 0.4737], ["O", 0.814, 0.2937, 0.0861], ["O", 0.8553, 0.7866, 0.8258], ["Zr", 0.6388, 0.2264, 0.0388], ["Zr", 0.7994, 0.5423, 0.1819], ["Zr", 0.0219, 0.7516, 0.2293], ["Zr", 0.1041, 0.0399, 0.3156], ["O", 0.1561, 0.8843, 0.2113], ["Y", 0.6497, 0.4574, 0.6971], ["O", 0.7062, 0.1274, 0.2067], ["O", 0.4728, 0.5195, 0.2094], ["O", 0.4663, 0.5265, 0.6928], ["O", 0.2395, 0.8867, 0.6369], ["Zr", 0.8913, 0.1334, 0.1454], ["O", 0.5528, 0.8058, 0.5821], ["Zr", 0.7367, 0.8608, 0.1701], ["O", 0.3705, 0.7841, 0.8654]]}, "structure_after_r2scan": {"lattice_angstrom": [[11.446, 0.478, -0.19], [0.478, 10.7, -0.159], [-0.19, -0.159, 10.879]], "sites_fractional": [["O", 0.8293, 0.7406, 0.0933], ["Zr", 0.1253, 0.0418, 0.6326], ["O", 0.2649, 0.3417, 0.5981], ["O", 0.6059, 0.788, 0.0062], ["Zr", 0.5266, 0.6529, 0.096], ["Zr", 0.2129, 0.7318, 0.5205], ["O", 0.0698, 0.1386, 0.1678], ["Zr", 0.3589, 0.5902, 0.8252], ["O", 0.9415, 0.9389, 0.2567], ["O", 0.9187, 0.1463, 0.3515], ["Y", 0.8963, 0.2448, 0.5329], ["O", 0.7368, 0.8967, 0.3337], ["O", 0.5305, 0.2485, 0.865], ["O", 0.7362, 0.634, 0.5458], ["O", 0.3663, 0.7317, 0.1687], ["Y", 0.1974, 0.8007, 0.9827], ["Zr", 0.36, 0.2051, 0.4469], ["Zr", 0.8726, 0.9593, 0.4386], ["O", 0.9655, 0.1746, 0.9585], ["Zr", 0.5847, 0.3808, 0.3029], ["O", 0.601, 0.0224, 0.0117], ["O", 0.8252, 0.9985, 0.0371], ["O", 0.1822, 0.6162, 0.8706], ["Y", 0.449, 0.9509, 0.9341], ["O", 0.4768, 0.0395, 0.467], ["O", 0.7451, 0.4416, 0.3063], ["O", 0.0304, 0.3937, 0.8493], ["O", 0.3042, 0.3942, 0.8371], ["O", 0.3393, 0.1733, 0.9481], ["Zr", 0.7574, 0.6715, 0.9172], ["O", 0.5224, 0.9357, 0.2276], ["O", 0.2605, 0.4151, 0.109], ["Y", 0.5665, 0.6716, 0.4153], ["O", 0.917, 0.6458, 0.3214], ["O", 0.7982, 0.4993, 0.8309], ["O", 0.5375, 0.3086, 0.1197], ["O", 0.3476, 0.3863, 0.3811], ["O", 0.4487, 0.0293, 0.7506], ["O", 0.0678, 0.9178, 0.4661], ["Zr", 0.718, 0.8164, 0.6678], ["Zr", 0.6325, 0.1801, 0.7122], ["Y", 0.1203, 0.4696, 0.6886], ["Y", 0.1551, 0.1127, 0.9777], ["O", 0.0826, 0.944, 0.8953], ["O", 0.2735, 0.5894, 0.6479], ["O", 0.0933, 0.1682, 0.4976], ["Zr", 0.3427, 0.2127, 0.7473], ["O", 0.9476, 0.0758, 0.6533], ["Zr", 0.8772, 0.3473, 0.9288], ["Zr", 0.3937, 0.3424, 0.0036], ["O", 0.9502, 0.4423, 0.5633], ["O", 0.3284, 0.8566, 0.4235], ["O", 0.6438, 0.6932, 0.7738], ["O", 0.9259, 0.4789, 0.0669], ["O", 0.6509, 0.6958, 0.2367], ["O", 0.3708, 0.6268, 0.454], ["O", 0.1034, 0.6773, 0.0995], ["Zr", 0.3452, 0.9154, 0.2443], ["Y", 0.8898, 0.0081, 0.8454], ["O", 0.6829, 0.5475, 0.0436], ["O", 0.4438, 0.5265, 0.9844], ["O", 0.0625, 0.654, 0.5874], ["Y", 0.108, 0.4965, 0.0018], ["O", 0.7314, 0.3001, 0.6374], ["O", 0.7422, 0.0902, 0.4889], ["O", 0.1517, 0.6663, 0.3535], ["O", 0.2978, 0.9623, 0.0565], ["Y", 0.3007, 0.5554, 0.2651], ["Zr", 0.3956, 0.4641, 0.5566], ["O", 0.8607, 0.8176, 0.554], ["O", 0.7039, 0.9997, 0.7233], ["O", 0.4747, 0.2559, 0.616], ["O", 0.2767, 0.098, 0.3168], ["O", 0.5252, 0.2249, 0.3604], ["Zr", 0.9115, 0.6197, 0.5034], ["O", 0.1768, 0.1535, 0.7744], ["Zr", 0.6149, 0.0519, 0.3587], ["O", 0.7546, 0.2071, 0.8613], ["Zr", 0.4058, 0.9321, 0.5874], ["O", 0.2954, 0.0977, 0.5834], ["O", 0.5657, 0.4721, 0.4786], ["O", 0.7964, 0.2831, 0.0891], ["O", 0.8371, 0.8, 0.8211], ["Zr", 0.6525, 0.1914, 0.0193], ["Zr", 0.8001, 0.5649, 0.1877], ["Zr", 0.0359, 0.7675, 0.2417], ["Zr", 0.0997, 0.0606, 0.3334], ["O", 0.163, 0.8914, 0.2284], ["Y", 0.6721, 0.4984, 0.6702], ["O", 0.7034, 0.107, 0.2065], ["O", 0.4952, 0.5367, 0.2463], ["O", 0.4879, 0.5115, 0.714], ["O", 0.2442, 0.8729, 0.6483], ["Zr", 0.8921, 0.1269, 0.1534], ["O", 0.5583, 0.819, 0.5651], ["Zr", 0.7046, 0.8945, 0.1358], ["O", 0.374, 0.7647, 0.8912]]}, "run_times": ["r²SCAN and HSE06 on the channel's crystal in our DFT code (4 atoms): 11 s on 16 vCPUs (Intel Xeon).", "melt, quench and vibrations of the glass with PET-MAD, 6 runs (97 atoms): 1,928 to 1,986 s each on 4 vCPUs (AMD EPYC).", "r²SCAN relaxation of the glass in our DFT code, 6 runs (97 atoms): 87 to 364 s each on 16 vCPUs (AMD EPYC, Intel Xeon).", "levels of the glass in our DFT code, once with HSE06 and twice with dielectric-dependent PBE0, 6 runs (97 atoms): 186 to 723 s each on 16 vCPUs (AMD EPYC, Intel Xeon).", "melt and quench of the insulator on the channel with PET-MAD, 10 runs (291 atoms): 1,089 to 2,167 s each on 16 vCPUs (AMD EPYC).", "r²SCAN relaxation of the stack in our DFT code, 10 runs (381 atoms): 472 to 1,121 s each on 16 vCPUs (Intel Xeon)."]}